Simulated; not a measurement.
{"film": "amorphous SiBCN with 8% H", "guest": "Ru", "method": "Plane-wave PAW DFT in our DFT code, at Γ, in fixed periodic cells with one added atom of the guest. Many starts were proposed by a learned potential, and r²SCAN found every structure here, with a cutoff of 330 eV, coarse grids and a held total spin. Energies are single points at those structures, with a free spin and the program's search for lower electronic states, in r²SCAN, r²SCAN+rVV10 and PBEsol at 570 eV, and in HSE06 and DD-PBE0 at 510 eV. (The cutoffs are smooth, and the program's warnings quote their upper ends, 10% higher.) Another method may prefer another site, spin or path than r²SCAN's. DD-PBE0 is PBE0 with 1/ε∞ of exact exchange, here 0.27. A full shell with a wide gap was tested for a magnetic state only in r²SCAN. There is no spin–orbit coupling, and no thermal or zero-point term. A cell's highest filled and lowest empty Kohn–Sham levels are given where they lie at the guest, shifted for its images, which can put them outside the gap.", "cells": "The film is modelled by 5 periodic cells, with no surface, which were chosen from 12 for a low energy and a wide gap. Each was built from chosen groups, with no dangling bond, by Wooten, Winer and Weaire's bond switching on our own rough springs, at a chosen 2.3 g/cm³, so its chemistry is assumed, and a deposited film has more defects. The learned potential PET-MAD-S 1.6 then relaxed each, with or without a brief anneal, and kept whichever of 20 or more local disturbances lowered it, and r²SCAN+rVV10 relaxed it to zero stress. This record uses 3 of them. Once relaxed, the first has a threefold Si, a twofold B and two threefold C, and the second a twofold N.", "check_against_measurements": "We found no measured energy of solution or charge level to check these against. Ten ions' bonds in silica, two silicate glasses and As₂Se₃ were a mean of 3.7% from those in X-ray absorption, and mostly too long, which missed our mark of 3%. The measured ions have compensating charges nearby, which these lack, and six are in a glass of another composition.", "known_errors": "Cells scatter by a median 0.14 eV, and in 10 trials another seed's first search moved the stablest energy by a mean of 0.15 eV (each about 6% of a typical one), and at worst by 0.65 eV. In cells four times as large, 9 energies at charge +1 moved by a mean of 0.02 eV (about 1%), 16 at +2 by 0.10 eV (2%), and 10 at higher charges by 0.25 eV (5%), and at worst by 0.53 eV. About a tenth of charged sites have a potential that is centred away from the guest, and can be further off. VASP's r²SCAN, at the same structures, differed from 21 energies of solution by a mean of 0.04 eV (1.5%). A search twice as hard found a site over 0.1 eV lower for 16 of 81 charges, and ended that much higher for 3. Real films have rarer and deeper sites, and other defects, than a few small cells do, and their density may differ.", "film_alone": {"atoms_in_a_cell": {"Si": 28, "B": 24, "N": 54, "C": 8, "H": 10}, "density_g_per_cm3": 2.4, "r²SCAN_permittivity_at_Γ_as_a_median_of_three_cells": {"static": 6.78, "optical": 3.76}, "gap_at_Γ_eV": {"r²SCAN": 2.57, "r²SCAN+rVV10": 2.55, "PBEsol": 2.1, "HSE06": 3.32, "DD-PBE0": 4.23}, "flaws_summed_over_these_cells": {"Si with 3 bonds": 1, "Si with 5 bonds": 1, "B with 2 bonds": 1, "N with 4 bonds": 4, "C with 3 bonds": 2, "N with 2 bonds": 1, "B with 4 bonds": 2}}, "definitions": "An energy of solution is that of moving one atom from its own crystal (hcp Ru, relaxed in each semilocal method on a dense mesh), or from the vacuum, to the lowest site found in a cell. Any electrons go to or from the middle of that method's gap. A real contact sets another Fermi level, and each eV higher adds the charge × 1 eV, so a negative energy needn't mean that the metal dissolves. A charge is the whole cell's, and needn't be the guest's oxidation state. Its images are corrected by Kumagai and Oba's scheme. Charges from −1 to +4 were tried. A learned potential relaxed over 100 starts in a cell, in its voids and its bonds, and at each charge r²SCAN relaxed the lowest few and some others. In cell 3 r²SCAN also started from low sites found there for Ir. The guest replaces no atom, so a slow reaction with the film could end lower. A charge has values only if r²SCAN leaves no loose electron, hole or spin in the film in at least half of the cells, though the film's own bonds may take up or give a pair of electrons. A level under 0 or over the gap lies in a band. Two of the film's atoms count as bonded up to 0.33 Å over their covalent radii's sum, unless both are Si, Ge, B or P and they share two or more N, O or C neighbours. A bond is listed as broken or made only if their distance also changes by over 0.5 Å, and a metal's contacts with metals, Si or Ge aren't listed.", "stablest_charge_at_mid-gap": {"r²SCAN": "0", "r²SCAN+rVV10": "0", "PBEsol": "0", "HSE06": "0", "DD-PBE0": "0"}, "its_mean_energy_of_solution_eV": {"from_its_crystal": {"r²SCAN": 0.32, "r²SCAN+rVV10": 0.32, "PBEsol": 0.35}, "from_the_free_atom": {"r²SCAN": -5.95, "r²SCAN+rVV10": -6.35, "PBEsol": -7.41, "HSE06": -5.34, "DD-PBE0": -5.23}}, "references'_moments_μB": {"the_free_atom": 4.0}, "mean_charge_levels_over_the_valence_edge_eV": {"r²SCAN": {"+4/+3": -0.81, "+3/+2": -0.16, "+2/0": 0.65, "0/−1": 1.56}, "r²SCAN+rVV10": {"+4/+3": -0.81, "+3/+2": -0.15, "+2/0": 0.65, "0/−1": 1.57}, "PBEsol": {"+4/+3": -0.93, "+3/+2": -0.25, "+2/0": 0.54, "0/−1": 1.42}, "HSE06": {"+4/+3": -0.33, "+3/+2": 0.33, "+2/0": 1.2, "0/−1": 1.97}, "DD-PBE0": {"+4/+3": 0.12, "+3/+2": 0.8, "+2/0": 1.67, "0/−1": 2.42}}, "methods_agree_on": {"the_stablest_charge": true, "the_sign_from_its_crystal": true, "the_sign_from_the_free_atom": true}, "by_charge": {"−1": {"mean_from_its_crystal_eV": {"r²SCAN+rVV10": 0.62, "PBEsol": 0.72}, "mean_from_the_free_atom_eV": {"r²SCAN": -5.67, "r²SCAN+rVV10": -6.05, "PBEsol": -7.05, "HSE06": -5.03, "DD-PBE0": -4.93}, "r²SCAN_lowest_sites": {"cell 1": {"charge_correction_in_that_eV": 0.24, "film's_bonds_changed": {"broken": {"Si–N": 2, "Si–C": 1, "B–N": 1, "B–C": 1}, "made": {"Si–N": 2, "B–N": 1, "C–N": 1}}, "neighbours_Å": "N 2.06, C 2.16, N 2.18, Si 2.31, N 2.35, Si 2.36, B 2.47, Si 2.57", "guest's_Bader_charge_e": -0.26, "cell's_moment_μB": 1.0, "guest's_Hirshfeld_moment_μB": 0.3, "highest_filled_level": {"over_the_film's_valence_edge_eV": 1.07, "share_on_the_guest": 0.2}, "lowest_empty_level": {"over_the_film's_valence_edge_eV": 2.1, "share_on_the_guest": 0.27}, "atoms_within_3.6_Å_of_the_guest_xyz": "N -1.43 1.47 0.18; C -1.53 0.68 1.36; N 0.97 -1.38 1.38; Si 0.94 1.51 -1.47; N -1.92 -1.33 -0.29; Si 1.42 1.61 0.97; B -2.02 -0.76 1.13; B 1.29 -1.48 -1.50; Si -0.63 -2.30 -0.97; B -0.03 -2.46 1.59; B 1.51 -0.60 2.52; B 2.07 -2.17 0.75; N 2.02 2.41 -0.49; N 2.32 -2.15 -0.64; N 2.34 0.53 2.16; N 0.32 2.92 1.53; N -0.33 -3.32 0.46; Si -2.87 1.84 -0.84; N -0.26 2.30 -2.67; H 3.51 0.24 -0.33; Si -1.18 3.31 0.54"}, "cell 2": {"charge_correction_in_that_eV": 0.09, "film's_bonds_changed": {"broken": {"Si–N": 1, "B–C": 1, "B–N": 2}, "made": {"Si–N": 1, "B–N": 3}}, "neighbours_Å": "B 1.95, B 2.11, N 2.17, N 2.43", "guest's_Bader_charge_e": 0.22, "cell's_moment_μB": 1.0, "guest's_Hirshfeld_moment_μB": 0.85, "highest_filled_level": {"over_the_film's_valence_edge_eV": 1.44, "share_on_the_guest": 0.52}, "atoms_within_3.6_Å_of_the_guest_xyz": "B 1.08 1.61 -0.24; B -1.69 -0.02 1.27; N 1.07 -0.41 1.85; N 0.16 -2.41 0.25; N -1.08 1.15 2.07; N 2.15 1.02 -1.08; H -1.21 -0.13 -2.44; N -1.37 0.86 -2.24; N -2.84 0.58 0.39; Si 0.28 0.57 3.00; B 2.50 -0.39 1.83; N 1.30 2.81 0.50; Si 1.30 -2.30 1.83; Si -2.73 1.24 -1.21; C -1.98 -1.48 2.13; Si -1.29 -2.96 1.01; B 0.83 -3.36 -0.64; B -1.61 2.47 2.01"}, "cell 3": {"from_its_crystal_eV": -0.47, "charge_correction_in_that_eV": 0.22, "film's_bonds_changed": {"broken": {"Si–N": 6, "B–C": 2, "B–N": 3, "N–H": 1}, "made": {"Si–N": 5, "B–N": 7, "B–C": 1, "N–H": 1}}, "neighbours_Å": "N 2.18, N 2.18, B 2.24, Si 2.34, Si 2.42, C 2.45", "guest's_Bader_charge_e": 0.07, "cell's_moment_μB": 1.0, "guest's_Hirshfeld_moment_μB": 0.93, "lowest_empty_level": {"over_the_film's_valence_edge_eV": 2.03, "share_on_the_guest": 0.75}, "atoms_within_3.6_Å_of_the_guest_xyz": "N 0.73 -0.91 -1.84; N -1.29 -1.45 -1.00; B -0.64 -0.55 -2.08; Si 0.90 1.65 1.39; Si -1.33 -0.16 2.01; C 1.52 1.89 -0.27; Si 0.23 -2.58 -0.96; B -2.54 -1.92 -0.41; N -0.41 2.78 1.86; N 2.14 0.89 2.48; N -2.54 1.23 1.90; N -1.12 0.17 -3.21; N 3.25 -0.49 -1.05; Si 2.31 -0.52 -2.51; Si 3.26 1.14 -0.43; H 0.31 0.79 3.40; N 1.96 -2.87 -0.65; B 1.11 3.22 -1.10"}}}, "0": {"mean_from_its_crystal_eV": {"r²SCAN": 0.32, "r²SCAN+rVV10": 0.32, "PBEsol": 0.35}, "mean_from_the_free_atom_eV": {"r²SCAN": -5.95, "r²SCAN+rVV10": -6.35, "PBEsol": -7.41, "HSE06": -5.34, "DD-PBE0": -5.23}, "r²SCAN_lowest_sites": {"cell 1": {"from_its_crystal_eV": -0.37, "film's_bonds_changed": {"broken": {"Si–N": 2, "B–C": 1}, "made": {"Si–N": 1, "B–N": 1, "C–N": 1}}, "neighbours_Å": "B 1.98, C 2.03, Si 2.34, Si 2.37", "guest's_Bader_charge_e": -0.56, "cell's_moment_μB": 0, "lowest_empty_level": {"over_the_film's_valence_edge_eV": 2.5, "share_on_the_guest": 0.24}, "atoms_within_3.6_Å_of_the_guest_xyz": "B -1.05 -1.65 0.35; C 0.87 1.39 1.19; Si -1.64 1.07 -1.28; Si 1.66 0.14 -1.69; N -0.94 -1.93 -1.03; Si -0.67 1.62 2.29; N 1.59 -1.58 -1.91; Si 2.69 1.02 0.92; B -1.31 -0.93 2.57; N 1.01 2.81 0.64; N 2.18 -2.03 0.86; N 2.86 1.06 -0.80; N -1.91 0.41 2.52; C -1.70 -2.18 1.65; Si 0.39 -2.75 -1.67; Si -0.46 3.29 -0.15; B 1.10 -2.99 0.95; N -1.02 2.72 -1.66; N -1.54 2.77 1.16; N -3.08 1.43 -0.26; C -2.18 0.02 -2.69; Si -2.41 -1.60 -1.95"}, "cell 2": {"from_its_crystal_eV": 1.37, "film's_bonds_changed": {"broken": {"Si–N": 1, "B–C": 1, "B–N": 2}, "made": {"Si–N": 1, "B–N": 3}}, "neighbours_Å": "B 1.96, N 2.05, B 2.08, N 2.21, N 2.41", "guest's_Bader_charge_e": 0.38, "cell's_moment_μB": 0, "lowest_empty_level": {"over_the_film's_valence_edge_eV": 1.96, "share_on_the_guest": 0.55}, "atoms_within_3.6_Å_of_the_guest_xyz": "B 1.09 1.58 -0.39; N 1.09 -0.47 1.67; B -1.77 -0.13 1.10; N -0.98 1.05 1.68; N 0.15 -2.41 0.04; N 2.06 0.87 -1.23; Si 0.31 0.51 2.82; N -2.85 0.48 0.17; H -1.20 -0.17 -2.64; N -1.37 0.82 -2.44; B 2.54 -0.45 1.64; N 1.32 2.79 0.28; Si 1.31 -2.36 1.65; C -2.01 -1.55 1.94; Si -2.75 1.18 -1.43; B -1.58 2.41 1.71; Si -1.30 -3.01 0.79; B -0.89 -1.57 3.08; B 0.83 -3.38 -0.85"}, "cell 3": {"from_its_crystal_eV": -0.03, "film's_bonds_changed": {"broken": {"Si–N": 7, "Si–C": 1, "B–C": 2, "B–N": 5, "N–H": 1}, "made": {"Si–N": 8, "B–N": 7, "B–C": 1, "N–H": 1}}, "neighbours_Å": "C 1.87, B 2.08, N 2.15, N 2.19", "guest's_Bader_charge_e": 0.28, "cell's_moment_μB": 2.0, "guest's_Hirshfeld_moment_μB": 0.51, "highest_filled_level": {"over_the_film's_valence_edge_eV": 0.82, "share_on_the_guest": 0.37}, "lowest_empty_level": {"over_the_film's_valence_edge_eV": 1.7, "share_on_the_guest": 0.39}, "atoms_within_3.6_Å_of_the_guest_xyz": "C -0.27 1.84 0.19; B 0.81 -0.60 1.82; N -0.90 -1.30 -1.46; N 1.68 -1.10 -0.86; Si 0.62 -1.05 -2.31; Si -0.51 1.72 1.94; Si 2.76 0.23 -0.57; N 0.23 0.36 2.82; Si 1.60 -2.52 0.24; B 1.03 1.83 -2.15; B -2.32 -1.01 -1.67; N 1.81 -1.69 1.83; N 2.22 1.81 -1.28; B -0.58 3.00 -0.76; C 0.93 0.58 -3.16; N 0.23 -3.35 -0.33; Si -1.52 -2.97 -0.58; N -3.01 -1.86 -0.67"}}}, "+2": {"mean_from_its_crystal_eV": {"r²SCAN": 1.59, "r²SCAN+rVV10": 1.56, "PBEsol": 1.37}, "mean_from_the_free_atom_eV": {"r²SCAN": -4.68, "r²SCAN+rVV10": -5.11, "PBEsol": -6.4, "HSE06": -4.42, "DD-PBE0": -4.34}, "r²SCAN_lowest_sites": {"cell 1": {"from_its_crystal_eV": 1.51, "charge_correction_in_that_eV": 0.72, "film's_bonds_changed": {"broken": {"Si–N": 2, "B–C": 1}, "made": {"Si–N": 1, "B–N": 2, "C–N": 1}}, "neighbours_Å": "C 2.08, Si 2.33, N 2.36, Si 2.40, N 2.51", "guest's_Bader_charge_e": -0.07, "cell's_moment_μB": 2.0, "guest's_Hirshfeld_moment_μB": 1.28, "highest_filled_level": {"over_the_film's_valence_edge_eV": -1.0, "share_on_the_guest": 0.26}, "lowest_empty_level": {"over_the_film's_valence_edge_eV": -0.0, "share_on_the_guest": 0.41}, "atoms_within_3.6_Å_of_the_guest_xyz": "C 0.78 1.48 1.24; Si 1.69 0.46 -1.54; N -1.11 -1.92 -0.82; Si -1.70 1.33 -1.04; N 1.39 -1.29 -1.65; B -1.87 -1.76 0.35; N 2.00 -1.79 1.09; Si 0.29 -2.62 -1.45; Si -0.74 1.74 2.46; Si 2.65 1.18 1.11; N 0.94 2.93 0.82; B 0.97 -2.81 1.18; B -1.43 -0.76 2.76; N 2.92 1.21 -0.59; C -2.12 0.21 -2.43; C -1.85 -2.05 1.88; Si -2.44 -1.45 -1.85; N -2.02 0.57 2.71; N -1.10 2.93 -1.44; N -3.14 1.59 -0.01; Si -0.53 3.49 0.08; N -3.27 -1.35 -0.17; N -1.59 2.92 1.37"}, "cell 2": {"from_its_crystal_eV": 2.72, "charge_correction_in_that_eV": 0.79, "film's_bonds_changed": {"broken": {"B–C": 1, "B–N": 1}, "made": {"B–N": 2, "C–N": 1}}, "neighbours_Å": "B 2.02, N 2.06, N 2.07, B 2.22, B 2.23, N 2.23, N 2.49", "guest's_Bader_charge_e": 0.39, "cell's_moment_μB": 0, "highest_filled_level": {"over_the_film's_valence_edge_eV": -0.31, "share_on_the_guest": 0.68}, "atoms_within_3.6_Å_of_the_guest_xyz": "B 1.87 -0.74 0.20; N -1.81 -0.95 0.23; N -0.25 -0.53 1.99; B -0.87 -1.65 1.20; B -0.80 0.82 1.92; N 1.95 0.90 0.61; N -0.57 -0.57 -2.36; Si -2.05 -0.46 -1.42; H -0.10 -1.48 -2.34; B 1.45 1.71 1.71; N -2.24 1.22 -1.40; N 0.19 1.81 2.33; B -2.77 -0.13 1.08; N 2.00 -1.64 1.48; N -2.31 1.02 1.78; N 2.83 -0.99 -0.95; Si 1.22 -1.06 2.87; N -0.66 3.30 0.18; N 0.17 2.68 -2.04"}, "cell 3": {"from_its_crystal_eV": 0.54, "charge_correction_in_that_eV": 0.66, "film's_bonds_changed": {"broken": {"Si–N": 8, "Si–C": 1, "B–C": 2, "B–N": 5, "N–H": 1}, "made": {"Si–N": 8, "B–N": 7, "B–C": 1, "N–H": 1}}, "neighbours_Å": "C 1.83, N 1.96, B 2.09, N 2.19", "guest's_Bader_charge_e": 0.51, "cell's_moment_μB": 0, "highest_filled_level": {"over_the_film's_valence_edge_eV": -0.47, "share_on_the_guest": 0.56}, "lowest_empty_level": {"over_the_film's_valence_edge_eV": 0.98, "share_on_the_guest": 0.33}, "atoms_within_3.6_Å_of_the_guest_xyz": "C -0.37 1.79 0.09; N -0.84 -0.95 -1.50; B 0.77 -0.76 1.79; N 1.66 -1.08 -0.92; Si -0.57 1.73 1.86; Si 0.63 -0.99 -2.40; N 0.23 0.32 2.65; Si 2.80 0.20 -0.68; Si 1.55 -2.55 0.12; B -2.27 -0.98 -1.71; N 1.77 -1.80 1.76; B 1.02 1.81 -2.27; N 2.18 1.77 -1.36; B -0.65 2.96 -0.87; N 0.12 -3.31 -0.46; C 0.96 0.59 -3.29; N -2.93 -1.92 -0.74"}}}, "+3": {"mean_from_its_crystal_eV": {"r²SCAN": 3.03, "r²SCAN+rVV10": 2.98, "PBEsol": 2.68}, "mean_from_the_free_atom_eV": {"r²SCAN": -3.24, "r²SCAN+rVV10": -3.69, "PBEsol": -5.09, "HSE06": -3.09, "DD-PBE0": -3.02}, "r²SCAN_lowest_sites": {"cell 1": {"from_its_crystal_eV": 2.8, "charge_correction_in_that_eV": 1.52, "film's_bonds_changed": {"broken": {"Si–N": 2, "Si–C": 2}, "made": {"Si–C": 1, "Si–N": 2, "B–N": 2, "C–N": 1}}, "neighbours_Å": "C 1.96, N 2.15, N 2.19, Si 2.37, Si 2.40", "guest's_Bader_charge_e": 0.19, "cell's_moment_μB": 1.0, "guest's_Hirshfeld_moment_μB": 0.45, "lowest_empty_level": {"over_the_film's_valence_edge_eV": -0.48, "share_on_the_guest": 0.35}, "atoms_within_3.6_Å_of_the_guest_xyz": "C -1.89 0.52 0.04; N 1.29 -1.53 0.78; N 0.64 -0.90 -1.89; N -1.56 0.78 1.40; Si 0.88 0.91 -2.00; Si 1.89 1.36 0.59; B -2.43 -1.03 -0.04; B 0.23 -2.56 0.86; B -1.71 -0.48 2.19; B 1.89 -0.89 1.94; N -1.98 -1.71 -1.24; N 2.07 1.79 -1.08; Si -0.54 -2.30 -1.78; N 2.81 0.17 1.53; N 0.00 -3.25 -0.40; B 2.29 -2.36 0.05; C -2.43 -1.66 1.49; N -0.10 3.19 0.93; B 1.81 -1.69 -2.32; Si -2.67 1.62 -1.34; Si -1.33 2.46 1.98; N -0.31 -2.87 2.13"}, "cell 2": {"from_its_crystal_eV": 4.18, "charge_correction_in_that_eV": 2.04, "film's_bonds_changed": {"broken": {"Si–C": 1, "B–C": 1, "B–N": 1}, "made": {"B–N": 2, "C–N": 1}}, "neighbours_Å": "N 2.13, N 2.20, N 2.22, B 2.26, B 2.27, N 2.43, N 2.63", "guest's_Bader_charge_e": 0.71, "cell's_moment_μB": 1.0, "guest's_Hirshfeld_moment_μB": 0.84, "lowest_empty_level": {"over_the_film's_valence_edge_eV": 0.77, "share_on_the_guest": 0.39}, "atoms_within_3.6_Å_of_the_guest_xyz": "N 1.93 0.10 0.91; N -2.01 0.34 -0.83; N 0.11 1.65 -1.48; B 1.77 -1.34 0.40; B -1.01 0.03 2.04; N -0.46 -1.32 1.99; B 1.35 0.88 2.02; N -0.72 -1.52 -2.03; N 0.02 0.94 2.51; H -2.63 0.72 -0.13; Si -2.15 -1.35 -1.06; B 0.20 2.74 -0.45; N -0.76 2.63 0.64; H 0.84 1.65 -2.19; Si -1.55 1.47 -2.07; N -2.26 -1.96 0.55; B -1.29 -2.42 1.54; H -0.22 -2.40 -2.02; N -2.50 0.23 2.02; N 2.70 -1.68 -0.73; N 1.73 -2.37 1.59; Si 3.06 1.44 0.63; B -3.08 -0.94 1.43"}, "cell 3": {"from_its_crystal_eV": 2.11, "charge_correction_in_that_eV": 1.71, "film's_bonds_changed": {"broken": {"Si–N": 8, "Si–C": 1, "B–C": 2, "B–N": 5, "N–H": 1}, "made": {"Si–N": 8, "B–N": 7, "B–C": 1, "N–H": 1}}, "neighbours_Å": "C 1.84, N 1.91, B 2.14, N 2.21", "guest's_Bader_charge_e": 0.71, "cell's_moment_μB": 1.0, "guest's_Hirshfeld_moment_μB": 0.61, "lowest_empty_level": {"over_the_film's_valence_edge_eV": -0.57, "share_on_the_guest": 0.51}, "atoms_within_3.6_Å_of_the_guest_xyz": "C -0.15 1.83 0.04; N -0.67 -0.81 -1.60; B 0.93 -0.72 1.79; N 1.77 -0.95 -0.93; Si -0.36 1.85 1.84; N 0.40 0.40 2.57; Si 0.82 -0.90 -2.47; B -2.10 -0.93 -1.78; Si 1.71 -2.47 0.07; Si 3.00 0.28 -0.74; N 1.94 -1.72 1.71; B -0.47 3.00 -0.95; B 1.21 1.88 -2.34; N 0.27 -3.21 -0.53; N 2.35 1.83 -1.41; N -2.72 -1.87 -0.79; Si -1.49 -3.19 -0.62"}}}, "+4": {"mean_from_its_crystal_eV": {"r²SCAN": 5.12, "r²SCAN+rVV10": 5.07, "PBEsol": 4.65}, "mean_from_the_free_atom_eV": {"r²SCAN": -1.15, "r²SCAN+rVV10": -1.6, "PBEsol": -3.11, "HSE06": -1.09, "DD-PBE0": -1.02}, "r²SCAN_lowest_sites": {"cell 1": {"from_its_crystal_eV": 5.25, "charge_correction_in_that_eV": 2.98, "film's_bonds_changed": {"broken": {"Si–N": 2, "Si–C": 2}, "made": {"Si–C": 1, "Si–N": 2, "B–N": 2, "C–N": 1}}, "neighbours_Å": "C 1.91, N 2.12, N 2.13, Si 2.39, Si 2.44", "guest's_Bader_charge_e": 0.32, "cell's_moment_μB": 0, "lowest_empty_level": {"over_the_film's_valence_edge_eV": -1.16, "share_on_the_guest": 0.32}, "atoms_within_3.6_Å_of_the_guest_xyz": "C -1.85 0.45 0.20; N 1.24 -1.50 0.84; N 0.70 -0.87 -1.82; N -1.54 0.75 1.53; Si 0.96 0.93 -1.99; Si 1.91 1.38 0.65; B -2.44 -1.08 0.08; B 0.22 -2.58 0.94; N -1.91 -1.67 -1.15; B 1.89 -0.89 2.01; Si -0.50 -2.32 -1.71; B -1.71 -0.52 2.31; N 2.12 1.78 -1.02; N 2.80 0.17 1.60; B 2.28 -2.35 0.14; N 0.02 -3.26 -0.32; N -0.04 3.13 1.02; Si -2.63 1.61 -1.29; B 1.86 -1.69 -2.24; C -2.43 -1.70 1.60; Si -1.28 2.44 2.09"}, "cell 2": {"from_its_crystal_eV": 5.94, "charge_correction_in_that_eV": 3.41, "film's_bonds_changed": {"broken": {"Si–C": 1, "B–C": 1, "B–N": 1}, "made": {"B–N": 2, "C–N": 1}}, "neighbours_Å": "N 2.07, N 2.07, N 2.30, N 2.33, N 2.34, B 2.80", "guest's_Bader_charge_e": 0.89, "cell's_moment_μB": 0, "lowest_empty_level": {"over_the_film's_valence_edge_eV": 0.18, "share_on_the_guest": 0.47}, "atoms_within_3.6_Å_of_the_guest_xyz": "N 0.31 1.51 -1.38; N -1.94 0.11 -0.72; N -0.44 2.09 0.85; N -0.35 -1.63 -1.62; N 2.04 -0.20 1.13; B 0.49 2.46 -0.25; Si -1.87 -1.63 -0.72; Si -1.34 1.26 -1.92; H -2.62 0.50 -0.08; H 1.05 1.42 -2.08; N -1.64 -2.07 0.90; B -0.72 -0.35 2.68; B 2.17 -1.66 0.84; B 1.58 0.52 2.33; H 0.20 -2.49 -1.60; N 0.32 0.59 2.93; N -0.21 -1.68 2.74; N -2.18 -0.11 2.44; B -2.66 -1.28 1.75; B -0.89 -2.70 2.00; Si -1.91 2.93 0.27; Si 3.30 1.07 0.91"}, "cell 3": {"from_its_crystal_eV": 4.18, "charge_correction_in_that_eV": 3.0, "film's_bonds_changed": {"broken": {"Si–N": 8, "Si–C": 1, "B–C": 2, "B–N": 5, "N–H": 1}, "made": {"Si–N": 8, "B–N": 7, "B–C": 1, "N–H": 1}}, "neighbours_Å": "C 1.84, N 1.91, B 2.14, N 2.22", "guest's_Bader_charge_e": 0.72, "cell's_moment_μB": 0.0, "guest's_Hirshfeld_moment_μB": 0.62, "atoms_within_3.6_Å_of_the_guest_xyz": "C -0.14 1.84 0.04; N -0.67 -0.81 -1.59; B 0.94 -0.73 1.78; N 1.77 -0.94 -0.95; N 0.40 0.39 2.55; Si -0.37 1.86 1.83; Si 0.80 -0.92 -2.47; B -2.10 -0.97 -1.79; Si 1.71 -2.47 0.06; Si 3.00 0.28 -0.75; N 1.94 -1.73 1.69; B -0.48 2.99 -0.94; B 1.21 1.90 -2.33; N 0.27 -3.21 -0.56; N 2.35 1.83 -1.42; N -2.72 -1.90 -0.81; C 1.11 0.69 -3.35"}}}}, "charges_with_no_value": {"+1": "In r²SCAN much of the spin lies in the film, away from the guest, in most or all of the cells."}, "doubts": ["Some of these results are doubtful; see the notes after them."], "notes_on_the_results": {"doubts": ["At charge −1 in cell 1, the guest binds to or undoes a flaw of the cell's own (C with 3 bonds, N with 4 bonds, Si with 3 bonds, Si with 5 bonds), which may hold some of the charge, and may be rarer in a real film.", "At charge −1 in cell 1, a site that was lower only by the film's own settling was passed over.", "At charge −1 in cell 1, the film ends 0.41 eV lower in r²SCAN once the guest is taken out again, and that gain isn't counted.", "At charge −1 in cell 2, the guest binds to or undoes a flaw of the cell's own (N with 2 bonds), which may hold some of the charge, and may be rarer in a real film.", "At charge −1 in cell 2, the film ends 1.62 eV lower in r²SCAN once the guest is taken out again, and that gain isn't counted.", "At charge −1 in cell 3, the guest binds to or undoes a flaw of the cell's own (B with 4 bonds, N with 4 bonds), which may hold some of the charge, and may be rarer in a real film.", "At charge −1 in cell 3, the film ends 1.15 eV lower in r²SCAN once the guest is taken out again, and that gain isn't counted.", "At charge −1, the cells' sites rank quite differently in PBEsol than in r²SCAN, so the mean there is probably too high, and its levels unsure.", "At charge 0 in cell 1, the guest binds to or undoes a flaw of the cell's own (B with 2 bonds, C with 3 bonds, Si with 3 bonds), which may hold some of the charge, and may be rarer in a real film.", "At charge 0 in cell 1, a site that was lower only by the film's own settling was passed over.", "At charge 0 in cell 2, the guest binds to or undoes a flaw of the cell's own (N with 2 bonds), which may hold some of the charge, and may be rarer in a real film.", "At charge 0 in cell 2, the film ends 1.62 eV lower in r²SCAN once the guest is taken out again, and that gain isn't counted.", "At charge 0 in cell 3, in r²SCAN, r²SCAN+rVV10, PBEsol, HSE06 and DD-PBE0, much of the spin lies in the film, away from the guest.", "At charge 0 in cell 3, the state in HSE06 and DD-PBE0 has a moment of about 0 μB, but the structure was found with 2.", "At charge 0 in cell 3, the guest binds to or undoes a flaw of the cell's own (B with 4 bonds, N with 4 bonds), which may hold some of the charge, and may be rarer in a real film.", "At charge 0 in cell 3, the film ends 1.45 eV lower in r²SCAN once the guest is taken out again, and that gain isn't counted.", "At charge +2 in cell 1, the guest binds to or undoes a flaw of the cell's own (B with 2 bonds, C with 3 bonds, Si with 3 bonds), which may hold some of the charge, and may be rarer in a real film.", "At charge +2 in cell 1, a site that was lower only by the film's own settling was passed over.", "At charge +2 in cell 2, the guest binds to or undoes a flaw of the cell's own (N with 2 bonds), which may hold some of the charge, and may be rarer in a real film.", "At charge +2 in cell 2, a site that was lower only by the film's own settling was passed over.", "At charge +2 in cell 2, the film is close to its structure at another charge, which ends 0.75 eV lower in r²SCAN once the guest is taken out, and that gain isn't counted here either.", "At charge +2 in cell 3, the guest binds to or undoes a flaw of the cell's own (B with 4 bonds, N with 4 bonds), which may hold some of the charge, and may be rarer in a real film.", "At charge +2 in cell 3, the film ends 1.45 eV lower in r²SCAN once the guest is taken out again, and that gain isn't counted.", "At charge +3 in cell 1, the guest binds to or undoes a flaw of the cell's own (B with 2 bonds, C with 3 bonds, Si with 3 bonds, Si with 5 bonds), which may hold some of the charge, and may be rarer in a real film.", "At charge +3 in cell 1, a site that was lower only by the film's own settling was passed over.", "At charge +3 in cell 2, the guest binds to or undoes a flaw of the cell's own (N with 2 bonds), which may hold some of the charge, and may be rarer in a real film.", "At charge +3 in cell 2, the film ends 0.74 eV lower in r²SCAN once the guest is taken out again, and that gain isn't counted.", "At charge +3 in cell 3, the guest binds to or undoes a flaw of the cell's own (B with 4 bonds, N with 4 bonds), which may hold some of the charge, and may be rarer in a real film.", "At charge +3 in cell 3, the charge may only just stay at the guest, as it didn't in the search's first look, which can have been at another site.", "At charge +3 in cell 3, the film ends 1.45 eV lower in r²SCAN once the guest is taken out again, and that gain isn't counted.", "At charge +4 in cell 1, the guest binds to or undoes a flaw of the cell's own (B with 2 bonds, C with 3 bonds, Si with 3 bonds, Si with 5 bonds), which may hold some of the charge, and may be rarer in a real film.", "At charge +4 in cell 1, a site that was lower only by the film's own settling was passed over.", "At charge +4 in cell 2, the guest binds to or undoes a flaw of the cell's own (N with 2 bonds), which may hold some of the charge, and may be rarer in a real film.", "At charge +4 in cell 2, the film ends 0.75 eV lower in r²SCAN once the guest is taken out again, and that gain isn't counted.", "At charge +4 in cell 3, in r²SCAN, r²SCAN+rVV10 and PBEsol, a hole lies in the film, or in a new bond between its anions.", "At charge +4 in cell 3, in HSE06 and DD-PBE0, much of the spin lies in the film, away from the guest.", "At charge +4 in cell 3, the state in r²SCAN, r²SCAN+rVV10, PBEsol, HSE06 and DD-PBE0 has a moment of about 0 μB, but the structure was found with 2.", "At charge +4 in cell 3, the program questions the state or energy in r²SCAN, r²SCAN+rVV10 and PBEsol (cancelled_moments).", "At charge +4 in cell 3, the guest binds to or undoes a flaw of the cell's own (B with 4 bonds, N with 4 bonds), which may hold some of the charge, and may be rarer in a real film.", "At charge +4 in cell 3, the film ends 1.45 eV lower in r²SCAN once the guest is taken out again, and that gain isn't counted.", "At charge +4, the cells' sites rank quite differently in PBEsol, HSE06 and DD-PBE0 than in r²SCAN, so the mean there is probably too high, and its levels unsure."]}, "run_times": ["the guest's starting places, by geometry alone, 3 runs: 19 to 20 s each on 4 vCPUs (Intel Xeon).", "relaxations with a learned potential, and not DFT, 36 runs (125 atoms): 6 to 29 s each on one shared H100.", "relaxations at each charge, in r²SCAN at the searches' cutoff, in our DFT code, 3 runs (125 atoms): 367 to 487 s each on one H200.", "relaxations at each charge, in r²SCAN at the searches' cutoff, in our DFT code, 9 runs (125 atoms): 688 to 5,917 s each on 4 vCPUs (AMD EPYC, AMD EPYC 9755, AMD EPYC 9845).", "single points in r²SCAN, then r²SCAN+rVV10, then PBEsol, with the search for lower states, in our DFT code, 21 runs (124 to 125 atoms): 41 to 403 s each on 8 vCPUs (AMD EPYC, AMD EPYC 9755, Intel Xeon).", "single points in HSE06, then DD-PBE0, with the search for lower states, in our DFT code, 14 runs (124 to 125 atoms): 13 to 53 s each on one H200.", "relaxations of the film with the guest taken out, in r²SCAN at the searches' cutoff, in our DFT code, 23 runs (124 atoms): 59 to 929 s each on 4 vCPUs (AMD EPYC, AMD EPYC 9755).", "single points in r²SCAN, with the search for lower states, in our DFT code, 23 runs (124 atoms): 35 to 507 s each on 8 vCPUs (AMD EPYC, AMD EPYC 9755, Intel Xeon).", "single points in HSE06, then DD-PBE0, with the search for lower states, in our DFT code, 7 runs (125 atoms): 25 to 43 s each on one H100.", "the free atom in r²SCAN, in our DFT code (1 atoms): 29 s on 8 vCPUs (AMD EPYC).", "the free atom in r²SCAN+rVV10, in our DFT code (1 atoms): 34 s on 8 vCPUs (AMD EPYC).", "the free atom in PBEsol, in our DFT code (1 atoms): 9 s on 8 vCPUs (AMD EPYC).", "the free atom in HSE06, in our DFT code (1 atoms): 70 s on 8 vCPUs (AMD EPYC).", "the free atom in DD-PBE0, in our DFT code (1 atoms): 81 s on 8 vCPUs (AMD EPYC).", "the guest's own crystal, relaxed in r²SCAN, in our DFT code (2 atoms): 16 s on 8 vCPUs (AMD EPYC).", "the guest's own crystal, relaxed in r²SCAN+rVV10, in our DFT code (2 atoms): 17 s on 8 vCPUs (AMD EPYC).", "the guest's own crystal, relaxed in PBEsol, in our DFT code (2 atoms): 9 s on 8 vCPUs (AMD EPYC)."]}